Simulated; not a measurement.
{"formula": "GaNb4S8", "space_group": "F-43m", "property": "vacancy", "of": {"defect": "Nb vacancy", "charge": 0}, "method": {"name": "r²SCAN supercell, relaxed in a fixed cell", "program": "dft", "known_error": "In 25 pure metals the vacancy's energy was 0.3 eV from the measured one on average and up to 1.1 eV off; no alloy or metallic compound was checked, and of magnetic compounds only two oxides, whose O vacancies were 0.3 and 0.9 eV too high."}, "notes": ["It is in a supercell of 52 atoms that repeats every 10.0 Å.", "In the compound the chemical potential of Nb is at most its element's, and wherever it is lower, the vacancy costs less by as much."], "caution": "Some of these results are doubtful; see the notes after them.", "structure": {"cell": {"a": 10.033}, "sites": [["Ga", "4a", 0, 0, 0], ["Nb", "16e", 0.3949, 0.3949, 0.3949], ["S", "16e", 0.1324, 0.1324, 0.1324], ["S", "16e", 0.6318, 0.6318, 0.6318]], "relaxed_in": "r²SCAN", "starting_structure": "a measured one from the Crystallography Open Database"}, "values": {"formation_energy_with_its_atom_put_in_its_element_eV": 3.26, "the_same_with_no_atom_moved_eV": 3.73, "element_as": "bcc Nb (space group Im-3m)", "change_of_net_moment_muB": null}, "ground_state": {"method": "r²SCAN", "program": "dft", "energy_above_hull_meV_per_atom": 22, "magnetic_order": "none"}, "notes_on_the_results": {"notes": ["Relaxing moves the nearest atoms: 6 S by 0.03 Å outwards on average.", "The defect shifts the Fermi level of so small a cell, so the energy can lie 0.5 eV above a lone defect's.", "The vacancy is set against the supercell relaxed without it, which lies 0.06 eV under the undistorted crystal. A learned potential (PET-OMat) gave DFT its first guess, and found no other low minimum by pushing the atoms around this vacancy.", "It came out with a moment of 2.8 μB, which isn't settled, since r²SCAN gives false moments to some non-magnetic metals."]}, "run_times": {"this_property": ["The learned potential PET-OMat, relaxations of a supercell with a vacancy (51 atoms, 1 defect position): 25 s on 16 vCPUs (Intel Xeon).", "r²SCAN relaxation in a fixed cell, 3 runs (3×3×3 k-mesh): from 41 s (51 atoms, 6 steps) to 1.7 min (51 atoms, spin-polarised, 6 steps) on 16 vCPUs (Intel Xeon), summing to 3.8 min.", "r²SCAN single point, 7 runs: from 34 s (51 atoms, 3×3×3 k-mesh, spin-polarised) to 3.2 min (51 atoms, 128 k-points, spin-polarised) on 16 vCPUs, summing to 11 min.", "r²SCAN single point, 2 runs (13 atoms): 11 s (108 k-points) and 16 s (8×8×8 k-mesh) on 4 vCPUs.", "Together these used 4.2 vCPU-hours.", "Its runs, timed or not, include those on the perfect crystal, but not any shared ones behind its element's energy."]}}